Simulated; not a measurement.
{"formula": "TiFe5Al4", "space_group": "P4/mmm", "property": "plasma frequency and Fermi velocity", "method": {"name": "r²SCAN", "program": "The DFT code and BoltzTraP2 26.3.1", "known_error": "In our tests on 28 metals, its plasma frequencies missed the measured ones by 13% in the median and were mostly too high, most of all in the magnets Fe and FeSn, at 1.7 and 2.6 times the measured."}, "notes": ["BoltzTraP2 interpolated the bands from 162 irreducible k-points. The sums over the Fermi surface are at 300 K, without spin–orbit coupling, averaged over magnetic domains. The plasma frequency is Drude's, unscreened. All electrons are taken to have one mean free path λ, which isn't calculated. Correlations that make electrons heavier are left out.", "These are the figures of the magnetic order that is given, and can change much with that order.", "The remaining notes are on the crystal's structure and ground state.", "r²SCAN puts the magnetic metals Cr, Fe and Co too low in energy beside many of their compounds, so one that has been made can seem unstable, most of all where that element is among its competing phases.", "r²SCAN can give a metal moments that are too large, or that the real one lacks, and can choose the wrong order."], "caution": "The crystal's structure or ground state is in some doubt; see the notes after the results.", "values": {"plasma_frequency_eV": 2.77, "rms_fermi_velocity_1e5_m_per_s": 2.72, "resistivity_times_mean_free_path_1e-16_ohm_m2": 18.7, "lowest_plasma_frequency_eV": 1.27, "highest_plasma_frequency_eV": 3.27, "resistivity_times_mean_free_path_along_best_axis_1e-16_ohm_m2": 13.6, "resistivity_times_mean_free_path_along_worst_axis_1e-16_ohm_m2": 75.4}, "structure": {"cell": {"a": 2.899, "c": 14.737}, "sites": [["Ti", "1a", 0, 0, 0], ["Fe", "1d", 0.5, 0.5, 0.5], ["Fe", "2h", 0.5, 0.5, 0.0987], ["Fe", "2h", 0.5, 0.5, 0.2971], ["Al", "2g", 0, 0, 0.1918], ["Al", "2g", 0, 0, 0.3988]], "relaxed_in": "r²SCAN", "starting_structure": "a calculated one from the Alexandria database"}, "ground_state": {"method": "r²SCAN", "program": "dft", "energy_above_hull_meV_per_atom": 91, "magnetic_order": "antiferromagnetic"}, "notes_on_the_results": {"notes": ["The plasma frequency is 3.27 eV in the ab plane and 1.27 along c, with a root mean square of 2.77. On their own k-mesh, these sums have 0.49 states per eV and atom at the Fermi level.", "The resistivity times λ is 13.6 × 10⁻¹⁶ Ω m² in the ab plane and 75.4 along c, with a harmonic mean of 18.7.", "The remaining notes are on the crystal's structure and ground state.", "In its magnetic order, a distortion strains the crystal by up to 1.7%, which is averaged out in the structure that is given."]}, "run_times": {"this_property": ["r²SCAN single point with band energies, 3 runs (20 atoms, 378 k-points, spin-polarised): from 41 s (bands at 72 k-points) to 84 s (bands at 320 k-points) on 16 vCPUs (AMD EPYC), summing to 3.2 min.", "BoltzTraP2, band interpolation and Boltzmann transport, 2 runs (20 atoms, 24 bands): 5 s (162 irreducible k-points) and 6 s (72 irreducible k-points) on 4 vCPUs (Intel Xeon).", "Together these used 51 vCPU-minutes."]}}